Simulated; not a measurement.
{"material": "amorphous Fe₇₇Si₁₂Zr₁₁", "nominal_atomic_percent": {"Fe": 77.0, "Si": 12.0, "Zr": 11.0}, "how_its_cells_were_made": "The learned potential PET-OMat-S 1.0 cooled 4 melts of about 100 atoms (starting temperature 1700 to 2000 K) at 18 to 65 K/ps, with its pressure corrected to DFT's, to 45% of their starting temperature, and then to 300 K in a few ps. VASP, in r²SCAN at one k-point, with collinear spin from a ferromagnetic start, then relaxed each glass's atoms and volume at 0 K. So fast a quench leaves more disorder than a real glass has, and the composition may really crystallise or unmix.", "cell": "Number 1 of 4. One cell's values scatter about the glass's.", "atoms_in_the_cell": {"Fe": 77, "Si": 12, "Zr": 11}, "structure": {"method": "A learned potential's quench, relaxed in r²SCAN by VASP.", "cubic_cell_side_angstrom": 10.955, "positions_angstrom": {"Fe": [[7.37, 6.25, 10.17], [5.38, 10.61, 5.83], [0.92, 1.83, 0.98], [4.29, 7.37, 7.39], [9.41, 4.59, 9.52], [0.82, 9.08, 4.07], [5.66, 0.67, 8.23], [4.56, 1.0, 10.62], [1.44, 9.81, 8.0], [7.85, 8.52, 9.7], [3.89, 8.68, 0.32], [4.55, 0.91, 4.02], [2.24, 7.15, 3.5], [9.06, 5.91, 3.11], [6.15, 2.73, 3.19], [4.72, 7.33, 2.76], [2.79, 4.06, 8.85], [6.61, 5.34, 3.89], [8.19, 10.41, 0.31], [7.21, 7.71, 3.42], [3.93, 6.43, 5.06], [6.32, 8.61, 1.11], [6.16, 0.52, 1.73], [5.09, 5.38, 8.72], [5.37, 7.89, 9.53], [7.7, 4.04, 1.8], [5.81, 7.84, 5.48], [7.85, 2.29, 8.13], [3.5, 9.17, 4.44], [0.42, 2.21, 5.21], [10.76, 7.11, 10.49], [10.2, 9.37, 9.27], [7.0, 1.41, 10.36], [3.97, 4.27, 10.85], [0.17, 6.02, 6.64], [9.39, 6.83, 8.37], [4.18, 10.33, 2.07], [5.74, 9.6, 3.56], [5.98, 10.13, 10.25], [5.12, 2.93, 9.02], [6.88, 7.04, 7.81], [1.93, 5.08, 4.95], [0.62, 5.41, 2.71], [9.35, 5.57, 0.76], [5.89, 2.88, 0.73], [7.48, 4.66, 7.81], [5.01, 6.39, 0.3], [1.97, 7.81, 5.96], [8.76, 8.02, 1.18], [1.57, 10.62, 5.8], [8.55, 9.08, 7.32], [4.53, 4.17, 4.32], [0.57, 2.81, 9.04], [1.33, 3.24, 3.13], [1.29, 3.69, 6.89], [3.56, 10.06, 9.3], [7.98, 9.98, 2.67], [7.01, 0.7, 4.23], [2.94, 6.66, 9.67], [2.55, 2.14, 10.27], [0.59, 5.27, 8.83], [0.19, 7.57, 1.96], [6.14, 9.36, 7.77], [3.82, 4.17, 6.68], [1.04, 7.57, 8.39], [8.24, 1.55, 2.19], [5.18, 4.77, 2.02], [2.21, 9.01, 2.07], [0.89, 0.36, 9.81], [9.8, 4.0, 7.21], [9.47, 8.4, 3.69], [2.57, 6.75, 1.07], [10.58, 4.49, 4.81], [7.68, 0.41, 6.58], [10.66, 8.59, 6.41], [10.03, 3.72, 2.14], [1.53, 8.84, 10.5]], "Si": [[10.49, 1.66, 2.88], [7.57, 9.39, 5.15], [7.21, 3.83, 10.02], [2.86, 2.59, 5.03], [8.05, 10.86, 8.89], [0.06, 6.86, 4.5], [2.98, 5.05, 2.7], [2.43, 5.88, 7.33], [5.82, 5.44, 6.23], [7.03, 6.29, 1.62], [3.59, 9.6, 6.91], [2.47, 10.93, 0.58]], "Zr": [[2.9, 1.4, 7.63], [3.6, 2.38, 1.92], [10.39, 0.85, 7.5], [10.66, 10.18, 1.39], [8.51, 3.08, 4.72], [5.77, 2.47, 6.16], [9.54, 2.09, 10.72], [8.48, 6.45, 5.72], [1.88, 0.46, 3.38], [1.15, 4.47, 0.33], [9.78, 10.87, 4.7]]}}, "density": {"method": "The volume that VASP's r²SCAN gave after the learned potential's quench.", "known_error": "Against 31 measured amorphous metals it was 3% high on average, and its root-mean-square error in a change was 9%.", "g_per_cm3": 7.12}}